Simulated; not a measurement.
{"formula": "COS", "space_group": "R3m", "property": "orbital make-up of the electronic states", "method": {"name": "r²SCAN+rVV10, with Löwdin's projections of the states", "program": "our DFT code", "known_error": "In our tests on 61 crystals, our DFT code and VASP agreed within 0.05 eV on a centre and 1 point on a share nine times in ten, but another choice of orbitals often changes a share by 10 to 60% of itself, and typically moves a centre by 0.1 eV, or by 0.3 for an early metal's d and 0.7 for a metal's p."}, "notes": ["Our DFT code projects the states on free atoms' orbitals, made orthogonal by Löwdin's method, and our own script averages over energy, so counts and shares are approximate.", "A shell's centre is the mean energy of the middle 80% of its filled states, over all its element's atoms, and its marks are the means around their 10% and 90% points. Its count includes its share of the bonds, so a formally empty shell has one too.", "What a shell has below the lowest energy that is counted, as in the 2s bands of N, O and F, is left out, so its count can be short.", "Energies are from the valence-band top, and states are counted down to −12 eV. A shell may have gaps between its marks, so its centre is a mean and needn't be a level. Weight in a distant band can pull a mark far out, and the centre too.", "The shares of the highest filled and the lowest empty state are means over any states that are degenerate with them. Those within 0.3 eV can differ, since a flatter band nearby can outweigh that state.", "The rest of the states lies in shells that aren't named, such as most elements' outer s, or in no orbital, as between the atoms.", "The remaining notes are on the crystal's structure and ground state.", "In a crystal of molecules, the gap in r²SCAN+rVV10 was typically 35 to 45% narrower than by G₀W₀ in our tests."], "values": {"filled_shells": {"C 2p": {"electrons_per_atom": 1.9, "centre_eV": -4.73, "lower_mark_eV": -5.2, "upper_mark_eV": -2.1}, "O 2p": {"electrons_per_atom": 4.4, "centre_eV": -4.61, "lower_mark_eV": -7.0, "upper_mark_eV": -0.4}, "S 3p": {"electrons_per_atom": 4.0, "centre_eV": -1.43, "lower_mark_eV": -5.1, "upper_mark_eV": -0.2}}, "shares_within_0.3_eV_of_the_valence_band_top_percent": {"S 3p": 73, "O 2p": 20, "C 2p": 7, "the rest": 1}, "shares_within_0.3_eV_of_the_conduction_band_bottom_percent": {"C 2p": 48, "S 3p": 22, "O 2p": 20, "the rest": 10}, "shares_of_the_highest_filled_state_percent": {"S 3p": 73, "O 2p": 18, "C 2p": 8, "the rest": 1}, "shares_of_the_lowest_empty_state_percent": {"C 2p": 44, "S 3p": 21, "O 2p": 20, "the rest": 15}}, "structure": {"cell": {"a": 6.016, "c": 5.821}, "sites": [["C", "3a", 0, 0, 0], ["O", "3a", 0, 0, 0.1992], ["S", "3a", 0, 0, 0.7324]], "relaxed_in": "r²SCAN+rVV10", "starting_structure": "a calculated one from the Materials Project"}, "ground_state": {"method": "r²SCAN+rVV10", "program": "our DFT code", "energy_above_hull_meV_per_atom": 162, "magnetic_order": "none"}, "run_times": {"this_property": ["Our DFT code, r²SCAN+rVV10 single point with density of states (3 atoms, 7×7×7 k-mesh, 14×14×14 k-mesh for the density of states): 16 s on 4 vCPUs (Intel Xeon)."]}}